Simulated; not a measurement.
{"formula": "Sc4SiSeS2", "space_group": "P2/m", "property": "optical response and colour of a metal", "method": {"name": "r²SCAN", "program": "dft", "known_error": "In our tests on 21 metals, its reflectance near 633 nm missed the measured one by 4 percentage points in the median, but by 19 to 28 in copper, TiN and AuAl₂, and in an earlier test by 38 in VN."}, "notes": ["The spectrum is that of independent particles, without local fields or spin–orbit coupling. The free electrons' damping isn't calculated, but taken as 0.1 eV. The transitions between bands are smeared by 0.1 eV, and their lifetimes, which would smooth peaks and dips, are left out.", "A reflectance is a flat surface's at normal incidence, and the colour is that of its mirror reflection in daylight. They and ε are means over polarisations. The film is free-standing and has that mean ε, and the sunlight is AM1.5G. The sphere is far smaller than the wavelength, and a value for a range is a mean over photon energy. The dip is the lowest clear local minimum from 390 to 750 nm, and its place is only rough.", "The lowest plasmon is taken as the first energy at which ε₁ rises through zero with an ε₂ under 2, or under 5 if that zero is sharp. The strongest peak of energy loss can lie far higher. Over 8 eV ε₁ often grazes zero, so the plasmon can be many eV wide, and another zero could have counted. Its energy hasn't been tested against measurement."], "structure": {"cell": {"a": 6.535, "b": 3.761, "c": 6.593, "beta": 109.24}, "sites": [["Sc", "2m", 0.2584, 0, 0.7672], ["Sc", "2n", 0.2501, 0.5, 0.2414], ["Si", "1a", 0, 0, 0], ["Se", "1f", 0, 0.5, 0.5], ["S", "1e", 0.5, 0.5, 0], ["S", "1g", 0.5, 0, 0.5]], "relaxed_in": "r²SCAN", "starting_structure": "a calculated one from the Alexandria database"}, "values": {"unscreened_plasma_energy_of_free_electrons_eV": 4.19, "least_unscreened_plasma_energy_over_polarisations_eV": 3.63, "polarisation_of_plasmon_and_onset": "in the direction in which the crystal conducts best", "lowest_plasmon_eV": 18.53, "interband_onset_eV": null, "reflectance_percent": {"450 nm": 32, "550 nm": 39, "633 nm": 36, "650 nm": 35}, "permittivity_at_633_nm": {"ε1": 4.1, "ε2": 9.7}, "dip_in_reflectance": {"wavelength_nm": 720, "reflectance_percent": 33}, "interband_ε2": {"0.5 eV": 13, "0.75 eV": 12, "1 eV": 7.5, "1.25 eV": 7.4, "1.5 eV": 7.1, "2 eV": 9.7, "3 eV": 6.8, "5 eV": 7.0}, "colour_CIELAB": {"L*": 68, "a*": -4, "b*": 7, "C*": 8}, "sunlight_absorbed_by_an_opaque_piece_percent": 54, "daylight_through_a_10_nm_film_percent": 42, "width_of_hyperbolic_range_eV": 0.0, "absorption_of_a_small_sphere_in_water_um2_per_um3": {"400 to 700 nm": 21, "700 to 1350 nm": 14}, "mean_interband_ε2_from_800_to_2500_nm": 9.2}, "ground_state": {"method": "r²SCAN", "program": "dft", "energy_above_hull_meV_per_atom": 24, "magnetic_order": "none"}, "notes_on_the_results": {"notes": ["The free electrons' plasma energy is 4.19 eV (4.6 at 9° from a, 4.3 along b and 3.6 nearly perpendicular to the ab plane). The plasmon is given for light polarised in the direction in which the crystal conducts best. That polarisation's ε₁ first rises through zero at 1.44 eV, but with an ε₂ of 5.2 that is too damped to count as a plasmon. The lowest zero that is sharp, or has little loss, is the plasmon at 18.53 eV.", "Up to 8 eV, the mean ε₂ of the transitions between bands has local peaks of 10 at 2.2 eV and 7.2 at 5.8 eV. For light polarised in the direction in which the crystal conducts best, the ε₂ of the transitions between bands is already over 1 at 0.3 eV, the lowest energy that is looked at, so no onset is given. A clear window, in which it stays under 1 just above the plasmon, is looked for only where the plasmon lies under 5 eV.", "At 633 nm, depending on the polarisation, the reflectance runs from 34 to 39%, a contrast of 5 points.", "Between 0.5 and 5 eV, a small sphere of it in water absorbs with its most prominent peak at 1.32 eV, where its cross-section for each volume is 19 μm² per μm³ and ε is −2.5 + 5.1i for the polarisation that absorbs most. By 5 eV that cross-section has risen further, to 37. The sphere's plasmon needs ε₁ near −3.5 and a small ε₂.", "From 6.60 eV to 6.88 eV, ε₁ is negative for one polarisation and positive for another, and that is the widest of several such stretches. But to count as hyperbolic it has to be larger in size than ε₂ in both, and no such range is 0.05 eV wide. Within that stretch it comes nearest at 6.66 eV, where ε is −0.24 + 6.2i at 13° from a and 0.23 + 6.6i at 32° from c."]}, "run_times": {"this_property": ["r²SCAN single point with independent-particle optics (8 atoms, 384 k-points, 192-point k-mesh for the optics, 104 bands, k·p interpolation between the k-points): 1.7 min on 4 vCPUs (AMD EPYC)."]}}